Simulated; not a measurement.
{"formula": "AgNb3O8", "space_group": "Ibam", "property": "phonon spectrum", "method": {"name": "harmonic phonons by finite displacements in r²SCAN", "program": "Our DFT code for the forces and phonopy 4.13 for the interpolation, with our own scripts for the force constants and sums", "known_error": "In our tests of r²SCAN, 11 of 136 crystals with a measured structure had an imaginary mode, and in 7 crystals whose lowest mode was at 20i to 73i cm⁻¹, VASP's lay within 9 cm⁻¹ of it."}, "notes": ["The LO–TO splitting is from Born charges and ε∞ found by perturbation theory in our DFT code with r²SCAN.", "The zone's boundary is listed only where a wave doubles the cell.", "A negative frequency is an imaginary one.", "Wavevectors q are in the reciprocal axes of the conventional cell. After ≡ comes the shortest equivalent one.", "The remaining notes are on the crystal's structure and ground state.", "The measured crystal that matches it was made under high pressure, and may be only metastable at normal pressure.", "A real form can lie above another if it is made at high pressure or temperature. DFT can also misrank two forms, as r²SCAN puts rutile above anatase, and hcp Co above bcc.", "r²SCAN puts Cu's and Ag's filled d levels too high, so such a compound's gap is typically 0.8 to 1.5 eV too narrow, and can close."], "caution": "Some of these results are doubtful; see the notes after them.", "values": {"has_imaginary_modes": null, "highest_frequency_cm-1": 861, "optical_frequencies_at_gamma_cm-1": [62, 65, 71, 73, 76, 83, 96, 108, 118, 122, 131, 141, 154, 163, 167, 175, 182, 198, 198, 204, 224, 234, 238, 246, 248, 253, 258, 264, 275, 280, 288, 293, 306, 307, 320, 325, 334, 338, 353, 363, 365, 392, 411, 414, 419, 425, 426, 440, 474, 477, 494, 511, 514, 517, 541, 584, 606, 624, 659, 678, 699, 711, 736, 762, 762, 793, 823, 826, 835], "frequencies_at_zone_boundary_cm-1": {"q = (0, 1/2, 1/2)": [52, 52, 60, 60, 78, 78, 89, 89, 105, 105, 140, 140, 146, 146, 158, 158, 180, 180, 192, 192, 214, 214, 228, 228, 245, 245, 251, 251, 265, 265, 274, 274, 280, 280, 308, 308, 320, 320, 324, 324, 344, 344, 349, 349, 380, 380, 395, 395, 433, 433, 437, 437, 513, 513, 556, 556, 565, 565, 604, 604, 628, 628, 670, 670, 735, 735, 768, 768, 824, 824, 849, 849], "q = (1/2, 1/2, 0)": [60, 60, 64, 64, 71, 71, 85, 86, 106, 112, 128, 145, 146, 148, 153, 167, 184, 192, 196, 197, 203, 203, 229, 230, 234, 236, 246, 249, 257, 260, 263, 279, 285, 292, 300, 302, 304, 327, 330, 338, 354, 359, 363, 377, 378, 378, 410, 423, 425, 427, 450, 463, 476, 477, 514, 533, 535, 588, 589, 626, 663, 671, 671, 692, 706, 750, 796, 806, 810, 821, 830, 842], "q = (0, 0, 1) ≡ (0, 1, 0)": [60, 61, 63, 65, 79, 84, 87, 95, 103, 121, 122, 134, 168, 177, 183, 184, 187, 188, 198, 209, 217, 222, 223, 226, 230, 241, 255, 256, 271, 272, 275, 276, 277, 286, 298, 306, 314, 317, 323, 329, 331, 344, 351, 368, 369, 379, 381, 399, 421, 438, 448, 450, 471, 482, 506, 550, 588, 590, 600, 617, 633, 634, 668, 675, 710, 735, 740, 824, 825, 833, 845, 859], "q = (1/2, 0, 1/2)": [62, 62, 67, 67, 71, 71, 85, 85, 126, 126, 145, 145, 152, 152, 172, 172, 180, 180, 195, 195, 210, 210, 230, 230, 231, 231, 247, 247, 260, 260, 266, 266, 287, 287, 306, 306, 323, 323, 330, 330, 341, 341, 356, 356, 387, 387, 403, 403, 429, 429, 438, 438, 507, 507, 544, 544, 558, 558, 620, 620, 640, 640, 673, 673, 737, 737, 774, 774, 833, 833, 836, 836]}, "dispersion_cm-1": {"(ζ, 0, 0)": {"ζ = 0": [0, 0, 0, 62, 67, 71, 73, 83, 96, 99, 118, 122, 131, 137, 141, 154, 163, 167, 175, 182, 198, 198, 204, 224, 234, 238, 246, 248, 258, 264, 275, 280, 282, 293, 303, 306, 307, 320, 325, 334, 353, 363, 365, 392, 400, 411, 414, 425, 426, 440, 441, 474, 477, 494, 511, 514, 517, 550, 606, 624, 659, 678, 699, 711, 736, 738, 762, 793, 823, 823, 826, 835], "ζ = 1/2*": [55, 65, 65, 67, 70, 77, 85, 110, 122, 126, 128, 140, 148, 150, 156, 169, 172, 185, 191, 199, 202, 202, 214, 219, 231, 236, 252, 253, 255, 262, 269, 286, 290, 291, 292, 299, 300, 319, 326, 331, 348, 358, 369, 374, 384, 407, 413, 416, 422, 426, 461, 462, 465, 478, 509, 538, 540, 563, 601, 641, 646, 672, 690, 696, 705, 718, 801, 811, 811, 825, 826, 845], "ζ = 1": [60, 61, 63, 65, 79, 84, 87, 95, 103, 121, 122, 134, 168, 177, 183, 184, 187, 188, 198, 209, 217, 222, 223, 226, 230, 241, 255, 256, 271, 272, 275, 276, 277, 286, 298, 306, 314, 317, 323, 329, 331, 344, 351, 368, 369, 379, 381, 399, 421, 438, 448, 450, 471, 482, 506, 550, 588, 590, 600, 617, 633, 634, 668, 675, 710, 735, 740, 824, 825, 833, 845, 859]}, "(0, ζ, 0)": {"ζ = 0": [0, 0, 0, 62, 65, 71, 73, 76, 83, 96, 108, 122, 131, 141, 154, 163, 167, 175, 182, 184, 198, 204, 222, 224, 234, 238, 246, 248, 253, 258, 264, 275, 280, 288, 293, 306, 307, 320, 334, 338, 352, 353, 363, 379, 392, 411, 414, 419, 425, 430, 440, 474, 477, 494, 511, 517, 541, 584, 606, 624, 651, 678, 699, 711, 736, 762, 762, 772, 793, 823, 832, 835], "ζ = 1/2*": [33, 43, 62, 71, 73, 85, 86, 86, 117, 123, 125, 131, 134, 139, 168, 177, 177, 181, 187, 192, 200, 219, 219, 220, 225, 228, 257, 258, 260, 267, 269, 272, 273, 290, 303, 307, 312, 314, 322, 331, 341, 345, 362, 367, 392, 400, 407, 412, 418, 428, 465, 465, 470, 471, 510, 536, 558, 591, 600, 605, 650, 676, 682, 699, 711, 725, 759, 806, 811, 836, 836, 847], "ζ = 1": [60, 61, 63, 65, 79, 84, 87, 95, 103, 121, 122, 134, 168, 177, 183, 184, 187, 188, 198, 209, 217, 222, 223, 226, 230, 241, 255, 256, 271, 272, 275, 276, 277, 286, 298, 306, 314, 317, 323, 329, 331, 344, 351, 368, 369, 379, 381, 399, 421, 438, 448, 450, 471, 482, 506, 550, 588, 590, 600, 617, 633, 634, 668, 675, 710, 735, 740, 824, 825, 833, 845, 859]}, "(0, 0, ζ)": {"ζ = 0": [0, 0, 0, 62, 65, 71, 73, 76, 83, 96, 108, 118, 122, 131, 141, 154, 163, 167, 175, 188, 198, 198, 204, 224, 238, 246, 248, 249, 253, 258, 275, 280, 288, 293, 306, 307, 308, 320, 325, 338, 349, 353, 363, 365, 392, 411, 414, 419, 425, 426, 440, 474, 477, 511, 514, 517, 541, 584, 606, 624, 659, 670, 699, 711, 728, 736, 762, 762, 793, 823, 826, 835], "ζ = 1/3": [-10, 39, 62, 62, 67, 69, 85, 92, 100, 104, 113, 125, 126, 150, 151, 163, 167, 175, 177, 200, 203, 208, 222, 233, 234, 245, 248, 258, 259, 264, 265, 280, 288, 288, 298, 301, 311, 320, 332, 337, 341, 345, 353, 362, 385, 396, 398, 413, 423, 430, 436, 441, 504, 531, 534, 535, 542, 589, 604, 619, 626, 652, 678, 697, 700, 749, 770, 775, 801, 829, 830, 851], "ζ = 1/2*": [26, 55, 63, 67, 69, 73, 89, 92, 93, 112, 143, 148, 149, 150, 161, 164, 165, 182, 188, 194, 208, 218, 222, 230, 242, 245, 246, 251, 265, 269, 274, 279, 285, 293, 296, 298, 320, 321, 336, 336, 336, 337, 353, 355, 376, 378, 387, 407, 427, 428, 435, 437, 488, 525, 552, 561, 562, 568, 597, 616, 636, 644, 663, 680, 687, 740, 772, 792, 814, 830, 833, 859], "ζ = 1": [60, 61, 63, 65, 79, 84, 87, 95, 103, 121, 122, 134, 168, 177, 183, 184, 187, 188, 198, 209, 217, 222, 223, 226, 230, 241, 255, 256, 271, 272, 275, 276, 277, 286, 298, 306, 314, 317, 323, 329, 331, 344, 351, 368, 369, 379, 381, 399, 421, 438, 448, 450, 471, 482, 506, 550, 588, 590, 600, 617, 633, 634, 668, 675, 710, 735, 740, 824, 825, 833, 845, 859]}}, "density_of_states": {"bin_width_cm-1": 50, "percent_of_modes": [1, 10, 7, 10, 10, 10, 10, 7, 7, 3, 4, 3, 4, 4, 3, 2, 6, 0], "percent_imaginary": "<0.1"}, "mean_frequency_cm-1": null, "zero_point_energy_meV_per_atom": null, "vibrational_entropy_J_per_K_mol_atoms": null, "isochoric_heat_capacity_J_per_K_mol_atoms": null}, "structure": {"cell": {"a": 7.396, "b": 10.359, "c": 7.048}, "sites": [["Ag", "4a", 0, 0, 0.25], ["Nb", "4b", 0.5, 0, 0.25], ["Nb", "8j", 0.2453, 0.2338, 0], ["O", "8j", 0.0124, 0.1684, 0], ["O", "8j", 0.1097, 0.5744, 0], ["O", "16k", 0.1924, 0.3581, 0.1994]], "relaxed_in": "r²SCAN", "starting_structure": "a measured one from the Crystallography Open Database"}, "ground_state": {"method": "r²SCAN", "program": "our DFT code", "energy_above_hull_meV_per_atom": 9, "magnetic_order": "none"}, "notes_on_the_results": {"notes": ["The force constants are from frozen waves at 5 distinct wavevectors, on a superlattice that is at least 14 Å across. One more wave was calculated, where the interpolation was imaginary.", "It isn't settled whether any mode is imaginary. The lowest calculated mode is 10i cm⁻¹ at q = (0, 0, 1/3). That mode's stiffness is within the calculation's noise of zero. It has 65% of its kinetic energy on Nb, 20% on O and 15% on Ag, and moves the atoms mostly along b. Nb moves furthest.", "The optical frequencies at Γ are without the shift of the longitudinal modes, which takes none above the highest.", "The sums over the modes don't count as values, since they need every mode to be real, which is in doubt. With every imaginary mode taken as a real one of the same size, the sums over the zone give a mean frequency of 361 cm⁻¹, a zero-point energy of 67.1 meV per atom, and at 298 K an entropy of 20.4 and a heat capacity of 19.0 J/(K·mol of atoms).", "The dispersion's lines are in the reciprocal axes of the conventional cell, and run from Γ up to the wave that doubles the primitive cell. A point with * is interpolated, which is least sure for the lowest branches, and can make a real mode imaginary. At ζ = 0 the longitudinal modes have their shift for that direction. A mode with * that lies below the lowest calculated one may be the interpolation's own error. Here the interpolation may well make the lowest modes too soft.", "The remaining notes are on the crystal's structure and ground state.", "The crystal lies 9 meV per atom above another structure of this formula, one built by analogy with a form of AgTa₃O₈, in space group P2_1/c."]}, "run_times": {"this_property": ["Our DFT code, r²SCAN single point, 2 runs (24 atoms): 25 s (108 k-points) and 28 s (128 k-points) on 4 vCPUs (AMD EPYC).", "Our DFT code, r²SCAN single point, 100 runs: from 21 s (24 atoms, 128 k-points) to 4.1 min (144 atoms, 18 k-points) on 16 vCPUs (AMD EPYC), summing to 1.9 h.", "Our DFT code, r²SCAN DFPT permittivity and Born charges with their ground state (24 atoms, 72 k-points, further k-points of its own for the field's response): 84 s on 4 vCPUs (Intel Xeon 6975P-C).", "phonopy, phonon spectrum and thermal properties from given force constants (24 atoms): 9 s on 4 vCPUs (AMD EPYC).", "phonopy, phonon density of states from given force constants (24 atoms): 5 s on 4 vCPUs (AMD EPYC).", "phonopy, phonon dispersion from given force constants (24 atoms): 2 s on 4 vCPUs (AMD EPYC).", "Together these used 30 vCPU-hours."]}}